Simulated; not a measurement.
{"formula": "Mg2SbN3", "space_group": "Cmc2_1", "property": "point defect", "of": {"defect": "V on Mg's site"}, "method": {"name": "HSE06 supercell at one k-point, with the atoms held where r²SCAN left them after a search in PBEsol, and corrected for its size", "program": "VASP 6.6.1, with our DFT code for the band gap and the permittivities, and pydefect 0.10.1 for the correction", "known_error": "Twelve levels of V to Ni in five semiconductors, none an oxide or halide, lay 0.2 eV too near the valence band on average and up to 0.75."}, "notes": ["Charges from +3 to −1 were calculated, in a supercell of 72 atoms whose images lie 10.3 Å apart. There, at one mean-value k-point, away from Γ, VASP relaxed 27 defect structures with PBEsol, and then, with r²SCAN, the best at each charge that the defect held. A relaxation stops, often at its first step in the second functional, once it is predicted to gain under 4 meV more in the first or 8 meV in the second, and that gain is counted. One that runs out of steps may have up to 50 meV left. The size correction (after Kumagai and Oba) uses a static permittivity of 8.1 to 10.4 by axis.", "Only the nearest neighbours are listed, so longer bonds may be left out.", "The remaining notes are on the crystal's structure and ground state.", "The gap in r²SCAN is typically 20 to 30% too narrow, by our tests."], "caution": "Some of these results are doubtful; see the notes after them.", "values": {"host_band_gap_eV": 2.7, "stable_charges": [3, 2, 1, 0], "further_charges_may_be_stable": true, "transition_levels": [{"charges": "+3/+2", "above_valence_band_eV": 0.18, "below_conduction_band_eV": 2.53}, {"charges": "+2/+1", "above_valence_band_eV": 1.16, "below_conduction_band_eV": 1.54}, {"charges": "+1/0", "above_valence_band_eV": null, "below_conduction_band_eV": null}]}, "structure": {"cell": {"a": 10.257, "b": 5.897, "c": 5.357}, "sites": [["Mg", "8b", 0.1703, 0.1622, 0], ["Sb", "4a", 0, 0.3244, 0.4942], ["N", "4a", 0, 0.347, 0.8752], ["N", "8b", 0.1606, 0.1745, 0.3893]], "relaxed_in": "r²SCAN", "starting_structure": "a calculated one from the Materials Project"}, "ground_state": {"method": "r²SCAN", "program": "our DFT code", "energy_above_hull_meV_per_atom": 0, "magnetic_order": "none"}, "notes_on_the_results": {"notes": ["VASP then ran HSE06 on four of the defect's structures and on the perfect cell, with the atoms held. Those are the states that were stable in r²SCAN or might become so, with any other spin that lay lowest in PBEsol but that neither of the two could hold, and the hybrid hasn't tested any other charge. The valence-band top is the perfect cell's highest level, moved by r²SCAN's step from its k-point to the true top, and the gap of 2.7 eV is HSE06's by our DFT code. These values leave out spin–orbit coupling, which hardly changes the ground state's gap.", "As the Fermi level rises through the gap, the defect's charge goes from +3 to +2, then +1, then 0. (+3/+2) lies 0.18 eV above the valence-band top and 2.53 eV below the conduction-band bottom. (+2/+1) lies 1.16 eV above the valence-band top and 1.54 eV below the conduction-band bottom. (+1/0) isn't settled: at a charge of 0, a further electron may well be held like the one before it, but this method can't show by how much. It isn't known whether the defect can turn negative.", "Counting from the valence-band top, the study from r²SCAN's energies, in the same gap, has (+3/+2) at 0.64 eV; (+2/+1) at 1.51 eV; (+1/0) not settled.", "At a charge of +3, it has 4 N at 1.82 to 1.93 Å, where Mg had 4 N at 2.07 to 2.16 Å. At a charge of +2, with one unpaired electron and 84% of the atoms' spin on one V, it has 4 N at 1.88 to 2.01 Å, where Mg had 4 N at 2.07 to 2.16 Å. At a charge of +1, with two unpaired electrons and 91% of the atoms' spin on one V, it has 4 N at 1.96 to 2.08 Å, where Mg had 4 N at 2.07 to 2.16 Å.", "Where V has a partly filled d or f shell, its levels are less sure, since its structures and spins come from semilocal functionals, and a hybrid too can misplace such a shell. That near the valence-band top, and at so high a charge, (+3/+2) may not lie in the gap at all, given the error of the correction for the cell's size.", "These further numbers aren't settled. By HSE06's own states, at +3, +2, +1 and 0, (+1/0) lies 0.81 eV inside the conduction band.", "HSE06 often makes so wide a gap too narrow, by a few tenths of an eV or, in the widest, by over 2 eV, so levels may lie further from one edge or both than is given, and one just inside the true gap may be missed.", "The remaining notes are on the crystal's structure and ground state.", "An estimate puts this formula's other structure higher. It rests on a stored DFT result in our DFT code's r²SCAN+rVV10, shifted by a fit to the scale of our DFT code's r²SCAN. Only the shift depends on a structure that a learned potential relaxed."]}, "run_times": {"this_property": ["Our DFT code, r²SCAN single point (12 atoms, 72 k-points): 8 s on 4 vCPUs (AMD EPYC).", "Our DFT code, HSE06 single point with band energies (12 atoms, 64 k-points, bands at 2 k-points): 38 s on 16 vCPUs (AMD EPYC).", "Our DFT code, r²SCAN single point with band energies (12 atoms, 150 k-points, bands at 4 k-points): 11 s on 4 vCPUs (AMD EPYC).", "Our DFT code, r²SCAN DFPT Γ-point phonons, permittivity and Born charges with their ground state (12 atoms, 96 k-points, further k-points of its own for the field's response): 3.0 min on 4 vCPUs (Intel Xeon Platinum 8488C).", "pydefect, finite-size charge corrections, 29 runs: 1 to 3 s each on 4 vCPUs (AMD EPYC), summing to 66 s.", "Its runs, timed or not, include those on the perfect crystal, and the semilocal search for the defect's structures."]}}